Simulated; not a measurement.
{"material": "amorphous SiO₂/largely crystalline HfO₂ with an oxide layer of 50% Ba and 50% Yb", "family": "dipole layers between amorphous silica and largely crystalline hafnia", "design": {"dopant": "Ba", "codopant": "Yb", "share": 50}, "added_cations_1e14_per_cm2": {"Ba": 3.63, "Yb": 3.63}, "method": "Learned potentials made this structure. NEP89 quenched the two films, and PET-MAD relaxed them, and then, with every mass set to 25 u, melted the middle of the stack at 5000 K, held it at 3200 K for 4.5 ps, cooled it to 1400 K in 9 ps and then to 100 K, and relaxed it. r²SCAN in VASP at 420 eV (PAW, Γ point, dipole correction) then relaxed it for up to 12 steps, towards 0.12 eV/Å. Atoms tagged 0 stayed where the potentials put them, and those tagged 2 moved as one body. A threshold shift is the vacuum step of a blank, which is the same stack with a layer of HfO₂, less this stack's. The learned potential is poor for open 4f shells, so it melted Lu in place of Yb, and only the DFT relaxation tells the two apart. There Yb is trivalent, with its 4f electrons held in the core, so their levels are left out of the gap. Our DFT code has no PAW file of Eu, Gd or Yb with 4f in the core, so VASP calculated these cells. The undoped ones are our DFT code's.", "check_against_measurements": "This method missed its check: for six elements, differences between mean shifts were 0.32 V off, where 0.25 was allowed and predicting no change gives 0.44. That supports a large change's direction, and not its size. The other quantities are unchecked. No measured shift was compared for Ba. No measured shift was compared for Yb.", "limits": "There is no silicon channel, gate metal or fixed charge, and the layer was put at the interface by hand. The potentials have no explicit long-range electrostatics. PET-MAD's energies favour large dipoles more than r²SCAN's do, so it probably exaggerates differences between layers. The slab's free faces can set its gap. The melt's height is fixed by an assumed volume for each oxide, which the added thickness mostly repeats.", "note": "This is one small glass. Its step scatters from glass to glass by 0.6 to 1.2 V, depending on the layer, so only the mean of many is a prediction. A state's shares are of its weight inside VASP's PAW spheres, and another division would give other shares.", "zero_of_the_shifts": "The blank only adds HfO₂ to HfO₂, which should shift nothing, yet its vacuum step lies 0.26 ± 0.05 V from that of the stack with no layer, for an unknown cause. So the zero of these shifts is unsure by about that much, and those from the blank were mostly more negative than the measured ones.", "threshold_shift_of_all_cells_V": {"mean": -0.922, "standard_error": 0.08, "cells": 127, "mean_from_the_stack_with_no_layer": -0.654}, "r2SCAN": {"vacuum_step_hafnia_less_silica_eV": -1.851, "slab_gap_eV": 3.564, "highest_filled_state_shares": {"Si": 0.0, "O": 0.92, "Hf": 0.04, "Ba": 0.0, "Yb": 0.05}, "lowest_empty_state_shares": {"Si": 0.0, "O": 0.21, "Hf": 0.78, "Ba": 0.0, "Yb": 0.01}, "threshold_shift_V": 0.235, "largest_force_left_eV_per_angstrom": 0.072, "dopants": {"Ba": {"effective_coordination_number": 5.66, "oxygen_bond_angstrom": 2.723, "share_of_its_oxygens_on_Si": 0.59, "share_of_its_oxygens_on_Hf": 0.41}, "Yb": {"effective_coordination_number": 5.12, "oxygen_bond_angstrom": 2.193, "share_of_its_oxygens_on_Si": 0.35, "share_of_its_oxygens_on_Hf": 0.75}}, "Si_O_Si_bridges": 42, "oxygens_on_one_Si": 12, "O_O_bonds": 0}, "structure_from_the_learned_potentials": {"cell_angstrom": [10.5, 10.5, 29.0], "elements": "Si O Si O O O O O O Si O O O O Si Si O Si O Si O O O O Si O Si Si O O Si O O Si Si Si O O O Si O Si O O O Si Si Si Si O O O O O O O O O O O Si Si O O Si O O Si O O O O Hf O O O O O O O O O O O Hf Hf Hf O Hf O O O O O Hf Hf O O Hf O Hf O O O Hf O O O O Hf Hf O O Hf O O O O Hf Hf O O Hf Hf O O Hf O O Hf O O O Hf Hf O O O Hf O Hf O Hf O Ba O O Yb Yb Ba O O Ba O Ba O Yb O Yb O O O", "tags": "111010101100101011100001100001100000100110101101111001101110001000011100111121222112111212221112212122221211222122212111211211122111122112212222111111111111111111", "positions_angstrom": [[3.136, 9.814, 11.349], [10.443, 0.855, 10.137], [5.858, 10.145, 16.81], [9.895, 1.526, 6.015], [10.086, 4.43, 10.484], [2.95, 8.216, 5.293], [3.928, 0.706, 11.043], [3.954, 6.67, 8.718], [1.74, 5.137, 11.958], [8.485, 4.345, 10.839], [7.539, 0.433, 5.246], [5.524, 9.154, 5.218], [9.818, 9.317, 11.886], [8.316, 4.594, 7.658], [0.084, 0.247, 11.667], [4.426, 3.384, 8.541], [3.106, 2.664, 12.594], [7.261, 4.328, 8.838], [1.951, 2.412, 10.28], [0.412, 2.685, 6.558], [1.203, 8.597, 7.204], [1.874, 0.763, 8.182], [1.94, 2.366, 6.142], [7.589, 5.468, 9.985], [6.84, 9.066, 10.772], [10.326, 4.081, 5.993], [7.068, 9.426, 5.688], [8.041, 10.284, 8.288], [0.317, 2.795, 8.187], [5.635, 8.446, 9.86], [3.5, 2.382, 14.191], [9.375, 7.399, 7.238], [2.1, 6.208, 6.787], [9.219, 7.242, 5.621], [4.06, 9.236, 5.947], [2.875, 1.327, 6.992], [8.333, 4.148, 12.394], [3.12, 4.274, 8.212], [8.546, 5.795, 5.296], [0.753, 5.526, 10.785], [3.715, 9.038, 12.642], [1.636, 7.568, 6.014], [10.013, 1.205, 12.796], [5.764, 4.244, 8.187], [10.365, 6.75, 11.555], [3.363, 2.238, 11.053], [8.265, 1.59, 6.123], [4.276, 8.251, 8.999], [9.555, 8.02, 10.958], [4.456, 3.06, 10.155], [7.581, 10.19, 9.819], [0.289, 7.352, 5.088], [3.415, 0.221, 5.948], [7.956, 7.887, 10.946], [3.133, 8.902, 9.989], [9.588, 9.929, 7.952], [6.47, 9.73, 12.193], [2.21, 1.814, 15.026], [7.786, 3.135, 9.885], [7.849, 1.303, 7.702], [10.303, 8.498, 8.002], [2.657, 5.803, 8.262], [1.474, 5.945, 9.382], [7.112, 9.356, 7.32], [8.732, 4.411, 6.114], [4.313, 8.902, 7.499], [8.168, 8.371, 5.087], [0.969, 1.698, 9.2], [6.416, 9.102, 17.957], [10.332, 8.166, 9.555], [4.19, 2.051, 7.638], [7.878, 3.098, 5.622], [5.886, 8.638, 19.948], [3.792, 3.838, 14.848], [2.053, 6.659, 17.775], [8.954, 7.455, 16.201], [0.78, 4.188, 23.912], [4.58, 0.055, 20.223], [4.281, 4.189, 23.912], [0.781, 9.438, 23.913], [9.533, 1.779, 21.903], [8.474, 2.872, 15.209], [1.039, 5.537, 20.27], [7.781, 9.437, 23.912], [9.764, 8.785, 19.959], [3.126, 5.063, 16.272], [5.81, 4.918, 19.028], [4.282, 9.437, 23.913], [2.484, 10.216, 19.528], [6.032, 9.754, 22.093], [6.03, 1.781, 21.903], [9.532, 9.754, 22.092], [5.854, 6.903, 19.093], [5.617, 1.006, 17.656], [0.172, 6.6, 16.694], [2.53, 8.287, 23.484], [4.278, 6.997, 23.85], [7.3, 5.044, 17.58], [9.532, 3.038, 23.485], [0.561, 0.304, 20.3], [4.282, 5.622, 22.382], [7.783, 4.188, 23.913], [7.784, 6.996, 23.853], [4.283, 1.747, 23.86], [9.694, 4.978, 19.593], [2.531, 4.506, 22.094], [2.595, 1.626, 19.055], [7.79, 8.337, 20.092], [9.532, 4.502, 22.09], [6.032, 3.037, 23.486], [9.532, 8.286, 23.484], [1.276, 8.456, 20.001], [0.781, 6.996, 23.857], [4.283, 0.375, 22.387], [2.526, 7.033, 21.899], [4.925, 3.172, 19.695], [0.782, 1.747, 23.859], [1.12, 8.281, 15.871], [8.523, 3.425, 17.015], [2.529, 6.907, 19.727], [2.533, 1.785, 21.905], [9.748, 7.028, 18.789], [9.468, 1.434, 19.425], [2.531, 3.039, 23.488], [7.703, 0.562, 20.306], [10.018, 1.881, 17.44], [2.907, 8.379, 16.816], [6.033, 4.505, 22.095], [6.032, 7.03, 21.901], [6.02, 1.559, 19.538], [2.222, 3.812, 17.654], [2.026, 10.133, 17.597], [9.921, 4.777, 17.552], [7.783, 0.372, 22.386], [0.781, 5.624, 22.383], [9.416, 9.99, 18.487], [3.957, 5.538, 20.245], [7.782, 1.746, 23.855], [0.783, 0.374, 22.386], [0.029, 3.156, 19.761], [7.784, 5.621, 22.384], [9.535, 7.03, 21.901], [6.031, 8.287, 23.483], [2.533, 9.758, 22.096], [0.285, 3.552, 13.531], [4.471, 9.557, 16.107], [3.55, 6.963, 15.55], [1.691, 1.837, 17.118], [7.72, 7.2, 17.912], [9.506, 10.074, 15.805], [3.681, 8.471, 18.972], [7.733, 2.571, 18.749], [7.322, 2.004, 13.062], [1.119, 5.448, 15.379], [1.935, 7.231, 13.44], [4.619, 5.034, 17.52], [2.557, 3.548, 19.795], [7.821, 5.271, 20.242], [5.219, 9.855, 13.927], [1.64, 10.257, 11.791], [6.832, 10.201, 15.506], [4.769, 1.37, 14.086]]}, "structure_after_r2SCAN": {"cell_angstrom": [10.5, 10.5, 29.0], "elements": "Si O Si O O O O O O Si O O O O Si Si O Si O Si O O O O Si O Si Si O O Si O O Si Si Si O O O Si O Si O O O Si Si Si Si O O O O O O O O O O O Si Si O O Si O O Si O O O O Hf O O O O O O O O O O O Hf Hf Hf O Hf O O O O O Hf Hf O O Hf O Hf O O O Hf O O O O Hf Hf O O Hf O O O O Hf Hf O O Hf Hf O O Hf O O Hf O O O Hf Hf O O O Hf O Hf O Hf O Ba O O Yb Yb Ba O O Ba O Ba O Yb O Yb O O O", "tags": "111010101100101011100001100001100000100110101101111001101110001000011100111121222112111212221112212122221211222122212111211211122111122112212222111111111111111111", "positions_angstrom": [[3.24, 9.784, 11.301], [10.486, 0.817, 10.162], [6.467, 9.911, 16.569], [9.895, 1.526, 6.015], [10.086, 4.364, 10.393], [2.95, 8.216, 5.293], [4.001, 0.662, 10.901], [3.954, 6.67, 8.718], [1.839, 4.925, 11.756], [8.504, 4.246, 10.817], [7.539, 0.433, 5.246], [5.524, 9.154, 5.218], [9.917, 9.222, 11.878], [8.316, 4.594, 7.658], [0.197, 0.143, 11.655], [4.426, 3.384, 8.541], [3.267, 2.585, 12.528], [7.261, 4.289, 8.832], [1.992, 2.371, 10.268], [0.412, 2.685, 6.558], [1.203, 8.597, 7.204], [1.874, 0.763, 8.182], [1.94, 2.366, 6.142], [7.572, 5.386, 10.025], [6.951, 8.941, 10.68], [10.326, 4.081, 5.993], [7.068, 9.426, 5.688], [8.041, 10.284, 8.288], [0.317, 2.795, 8.187], [5.706, 8.363, 9.805], [3.816, 2.204, 14.037], [9.375, 7.399, 7.238], [2.1, 6.208, 6.787], [9.219, 7.242, 5.621], [4.06, 9.236, 5.947], [2.875, 1.327, 6.992], [8.432, 4.005, 12.366], [3.12, 4.274, 8.212], [8.546, 5.795, 5.296], [0.774, 5.42, 10.699], [3.884, 9.007, 12.557], [1.636, 7.568, 6.014], [10.179, 1.046, 12.851], [5.764, 4.244, 8.187], [10.481, 6.657, 11.53], [3.433, 2.188, 10.98], [8.265, 1.59, 6.123], [4.321, 8.228, 8.973], [9.683, 7.933, 10.934], [4.501, 3.068, 10.136], [7.611, 10.166, 9.814], [0.289, 7.352, 5.088], [3.415, 0.221, 5.948], [8.093, 7.787, 10.79], [3.184, 8.848, 9.971], [9.588, 9.929, 7.952], [6.656, 9.547, 12.125], [2.544, 1.648, 14.882], [7.798, 3.064, 9.834], [7.849, 1.303, 7.702], [10.303, 8.498, 8.002], [2.657, 5.803, 8.262], [1.442, 5.946, 9.319], [7.112, 9.356, 7.32], [8.732, 4.411, 6.114], [4.313, 8.902, 7.499], [8.168, 8.371, 5.087], [0.974, 1.689, 9.198], [7.1, 8.852, 17.655], [10.45, 8.17, 9.546], [4.19, 2.051, 7.638], [7.878, 3.098, 5.622], [6.601, 8.403, 19.648], [4.305, 3.607, 14.684], [2.637, 6.429, 17.483], [9.532, 7.185, 15.89], [1.478, 3.896, 23.577], [5.262, -0.231, 19.927], [4.979, 3.897, 23.578], [1.479, 9.146, 23.578], [10.231, 1.487, 21.568], [8.865, 2.682, 15.006], [1.734, 5.249, 19.95], [8.479, 9.145, 23.577], [10.455, 8.495, 19.638], [3.67, 4.861, 16.069], [6.431, 4.7, 18.741], [4.98, 9.145, 23.578], [3.152, 9.95, 19.228], [6.73, 9.463, 21.758], [6.728, 1.49, 21.568], [10.23, 9.462, 21.757], [6.525, 6.67, 18.818], [6.274, 0.769, 17.421], [0.75, 6.393, 16.41], [3.228, 7.995, 23.148], [4.976, 6.705, 23.515], [7.85, 4.793, 17.275], [10.23, 2.746, 23.15], [1.227, 0.027, 19.97], [4.98, 5.33, 22.048], [8.481, 3.896, 23.578], [8.482, 6.704, 23.518], [4.981, 1.456, 23.525], [10.403, 4.692, 19.274], [3.229, 4.214, 21.759], [3.29, 1.352, 18.787], [8.488, 8.06, 19.782], [10.23, 4.21, 21.755], [6.73, 2.745, 23.151], [10.23, 7.994, 23.149], [1.955, 8.158, 19.737], [1.479, 6.704, 23.522], [4.981, 0.083, 22.052], [3.224, 6.741, 21.564], [5.573, 2.931, 19.403], [1.48, 1.455, 23.524], [1.684, 8.041, 15.586], [9.048, 3.186, 16.792], [3.212, 6.642, 19.412], [3.231, 1.493, 21.57], [10.424, 6.775, 18.45], [10.078, 1.126, 19.101], [3.229, 2.747, 23.152], [8.351, 0.25, 19.991], [10.516, 1.606, 17.13], [3.454, 8.137, 16.55], [6.731, 4.213, 21.76], [6.73, 6.738, 21.566], [6.678, 1.326, 19.279], [2.819, 3.587, 17.442], [2.603, 9.882, 17.342], [10.482, 4.532, 17.246], [8.481, 0.08, 22.05], [1.479, 5.332, 22.048], [10.079, 9.698, 18.184], [4.649, 5.289, 19.963], [8.479, 1.454, 23.52], [1.481, 0.082, 22.051], [0.642, 2.847, 19.392], [8.482, 5.329, 22.048], [10.233, 6.738, 21.566], [6.729, 7.995, 23.148], [3.23, 9.466, 21.761], [0.492, 3.411, 13.433], [5.028, 9.331, 15.985], [4.136, 6.752, 15.281], [2.189, 1.614, 16.956], [8.362, 6.926, 17.62], [10.026, 9.843, 15.402], [4.314, 8.204, 18.662], [8.338, 2.321, 18.536], [7.544, 1.783, 12.996], [1.708, 5.207, 15.141], [2.502, 6.874, 13.191], [5.169, 4.861, 17.308], [3.316, 3.273, 19.512], [8.536, 5.013, 19.915], [5.472, 9.628, 13.818], [1.753, 10.199, 11.772], [7.32, 10.026, 15.193], [5.026, 1.142, 13.874]]}, "run_times": ["melt and quench of 2 cells with the learned potential PET-MAD, 64 runs (162 atoms): 2,030 to 5,521 s each on 4 vCPUs (AMD EPYC, Intel Xeon).", "r²SCAN relaxation in VASP, 128 runs (162 atoms): 865 to 6,816 s each on 16 vCPUs (AMD EPYC, Intel Xeon).", "HSE06 single point in VASP, 4 runs (162 atoms): 1,138 to 2,024 s each on 16 vCPUs (AMD EPYC, Intel Xeon)."]}